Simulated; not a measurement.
{"formula": "Cs2AcPu3O12", "space_group": "C2/m", "property": "orbital make-up of the electronic states", "method": {"name": "r²SCAN+U (U = 1 eV on Pu), with Löwdin's projections of the states", "program": "dft", "known_error": "We haven't tested it with a U on an f shell, and without a U another choice of orbitals often changes a share by 10 to 60% of itself, and typically moves a centre by 0.1 eV, or by 0.3 for an early metal's d and 0.7 for a metal's p."}, "notes": ["The DFT code projects the states on free atoms' orbitals, made orthogonal by Löwdin's method, and our own script averages over energy, so counts and shares are approximate.", "A shell's centre is the mean energy of the middle 80% of its filled states, over all its element's atoms, and its marks are the means around their 10% and 90% points. Its count includes its share of the bonds, so a formally empty shell has one too.", "What a shell has below the lowest energy that is counted, as in the 2s bands of N, O and F, is left out, so its count can be short.", "Energies are from the valence-band top, and states are counted down to −12 eV, or −17 for Cs 5p. A shell may have gaps between its marks, so its centre is a mean and needn't be a level. Weight in a distant band can pull a mark far out, and the centre too.", "The U lowers the filled states of the shell that it acts on and raises the empty ones, so these figures depend on its size.", "In reality the 5f states of Pu are much changed by spin–orbit coupling and by correlation, which are left out, so their figures are only a rough guide.", "The shares of the highest filled and the lowest empty state are means over any states that are degenerate with them. Those within 0.3 eV can differ, since a flatter band nearby can outweigh that state.", "The rest of the states lies in shells that aren't named, such as most elements' outer s, or in no orbital, as between the atoms. Most metals' empty p shells aren't projected on, so their neighbours' counts and shares take in part of that weight.", "The empty d shell of Cs isn't projected on, so the other atoms' shares take in part of that weight.", "The d shells of Ac and Pu are wide enough to take in part of the neighbours' states, so their weight in the filled states can be too high.", "The f shell of Ac is empty in the free atom, so its count is mixed in from other states, and its weight in the filled states depends much on the projection.", "These states are calculated without spin–orbit coupling, which would split Cs 5p.", "The remaining notes are on the crystal's structure and ground state.", "With spin–orbit coupling a gap in r²SCAN+U is usually too narrow, so it needn't be nearer the real one than the gap without.", "r²SCAN+U can choose the wrong magnetic order, or give one to a crystal that really has none.", "With a U, an order of the f orbitals can distort a crystal far more than it really does."], "caution": "The crystal's structure or ground state is in some doubt; see the notes after the results.", "values": {"filled_shells": {"Cs 5p": {"electrons_per_atom": 5.9, "centre_eV": -6.84, "lower_mark_eV": -7.1, "upper_mark_eV": -5.9}, "Ac 6d": {"electrons_per_atom": 0.9, "centre_eV": -3.27, "lower_mark_eV": -4.6, "upper_mark_eV": -1.3}, "Ac 5f": {"electrons_per_atom": 0.4, "centre_eV": -2.48, "lower_mark_eV": -4.4, "upper_mark_eV": -1.0}, "Pu 6d": {"electrons_per_atom": 1.6, "centre_eV": -3.69, "lower_mark_eV": -4.8, "upper_mark_eV": -2.3}, "Pu 5f": {"electrons_per_atom": 4.7, "centre_eV": -2.13, "lower_mark_eV": -3.5, "upper_mark_eV": -0.6}, "O 2p": {"electrons_per_atom": 4.5, "centre_eV": -2.64, "lower_mark_eV": -4.2, "upper_mark_eV": -1.0}}, "shares_within_0.3_eV_of_the_valence_band_top_percent": {"Pu 5f": 54, "O 2p": 40, "Pu 6d": 1, "the rest": 4}, "shares_within_0.3_eV_of_the_conduction_band_bottom_percent": {"Pu 5f": 82, "O 2p": 14, "Ac 6d": 1, "Pu 6d": 1, "the rest": 3}, "shares_of_the_highest_filled_state_percent": {"Pu 5f": 59, "O 2p": 37, "Ac 5f": 1, "the rest": 4}, "shares_of_the_lowest_empty_state_percent": {"Pu 5f": 92, "O 2p": 5, "Ac 6d": 1, "the rest": 1}, "other_spins_edge_below_the_valence_band_top_eV": 0.57, "other_spins_edge_above_the_conduction_band_bottom_eV": 0.23, "top_and_bottom_have_opposite_spins": false}, "structure": {"cell": {"a": 12.813, "b": 8.032, "c": 7.111, "beta": 119.08}, "sites": [["Cs", "4i", 0.3923, 0, 0.6329], ["Ac", "2a", 0, 0, 0], ["Pu", "2c", 0, 0, 0.5], ["Pu", "4e", 0.25, 0.25, 0], ["O", "4i", 0.1355, 0, 0.4827], ["O", "4i", 0.3104, 0, 0.0138], ["O", "8j", 0.0627, 0.1754, 0.7547], ["O", "8j", 0.1957, 0.1894, 0.1885]], "relaxed_in": "r²SCAN+U (U = 1 eV on Pu)", "starting_structure": "a calculated one from the Alexandria database"}, "ground_state": {"method": "r²SCAN+U", "program": "dft", "energy_above_hull_meV_per_atom": 9, "magnetic_order": "ferromagnetic", "kind_of_order_is_decided_in_this_method": false}, "notes_on_the_results": {"notes": ["The highest energy at which Cs 5p holds most of the states is −6.57 eV, and the next band begins 1.75 eV above that.", "The remaining notes are on the crystal's structure and ground state.", "The crystal's relaxation moved far from the starting structure.", "The crystal's relaxation began in space group R-3m with 18 atoms in the primitive cell, and didn't keep that symmetry.", "The ground state's moments on plutonium are the spins alone, without the orbital moments that spin–orbit coupling brings. The real moments on plutonium, and their order, may be quite different, or they may vanish.", "The magnetic order is undecided, since the lowest states are too close to rank with confidence.", "The electrons with a U may settle in several states, and this is the lowest that a search found in this cell."]}, "run_times": {"this_property": ["r²SCAN+U single point with density of states (18 atoms, 4×4×4 k-mesh, 9×9×9 k-mesh for the density of states, spin-polarised): 2.1 min on 16 vCPUs (Intel Xeon)."]}}